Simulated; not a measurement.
{"formula": "Zr4SiC2", "space_group": "Cmcm", "property": "optical response and colour of a metal", "method": {"name": "r²SCAN", "program": "dft", "known_error": "In our tests on 21 metals, its reflectance near 633 nm missed the measured one by 4 percentage points in the median, but by 19 to 28 in copper, TiN and AuAl₂, and in an earlier test by 38 in VN."}, "notes": ["The spectrum is that of independent particles, without local fields or spin–orbit coupling. The free electrons' damping isn't calculated, but taken as 0.1 eV. The transitions between bands are smeared by 0.1 eV, and their lifetimes, which would smooth peaks and dips, are left out.", "A reflectance is a flat surface's at normal incidence, and the colour is that of its mirror reflection in daylight. They and ε are means over polarisations. The film is free-standing and has that mean ε, and the sunlight is AM1.5G. The sphere is far smaller than the wavelength, and a value for a range is a mean over photon energy.", "The lowest plasmon is taken as the first energy at which ε₁ rises through zero with an ε₂ under 2, or under 5 if that zero is sharp. The strongest peak of energy loss can lie far higher. Over 8 eV ε₁ often grazes zero, so the plasmon can be many eV wide, and another zero could have counted. Its energy hasn't been tested against measurement."], "values": {"unscreened_plasma_energy_of_free_electrons_eV": 3.19, "least_unscreened_plasma_energy_over_polarisations_eV": 2.67, "polarisation_of_plasmon_and_onset": "along a", "lowest_plasmon_eV": 18.76, "interband_onset_eV": null, "reflectance_percent": {"450 nm": 44, "550 nm": 45, "633 nm": 43, "650 nm": 43}, "permittivity_at_633_nm": {"ε1": 7.8, "ε2": 14}, "interband_ε2": {"0.5 eV": 40, "0.75 eV": 24, "1 eV": 25, "1.25 eV": 21, "1.5 eV": 16, "2 eV": 15, "3 eV": 15, "5 eV": 8.6}, "colour_CIELAB": {"L*": 72, "a*": -1, "b*": 0, "C*": 1}, "sunlight_absorbed_by_an_opaque_piece_percent": 51, "daylight_through_a_10_nm_film_percent": 29, "width_of_hyperbolic_range_eV": 0.0, "absorption_of_a_small_sphere_in_water_um2_per_um3": {"400 to 700 nm": 13, "700 to 1350 nm": 6.8}, "mean_interband_ε2_from_800_to_2500_nm": 24}, "structure": {"cell": {"a": 3.446, "b": 11.239, "c": 11.703}, "sites": [["Zr", "4a", 0, 0, 0], ["Zr", "4c", 0, 0.4285, 0.25], ["Zr", "8f", 0, 0.2646, 0.6089], ["Si", "4c", 0, 0.108, 0.25], ["C", "8f", 0, 0.3636, 0.0612]], "relaxed_in": "r²SCAN", "starting_structure": "a calculated one from the Alexandria database"}, "ground_state": {"method": "r²SCAN", "program": "dft", "energy_above_hull_meV_per_atom": 58, "magnetic_order": "none"}, "notes_on_the_results": {"notes": ["The free electrons' plasma energy is 3.19 eV (3.8 along a, 3.0 along b and 2.7 along c). The plasmon is given for light polarised along a, where the crystal conducts best. That polarisation's ε₁ first rises through zero at 0.84 eV, but with an ε₂ of 25 that is too damped to count as a plasmon. The lowest zero that is sharp, or has little loss, is the plasmon at 18.76 eV.", "For light polarised along a, the ε₂ of the transitions between bands is already over 1 at 0.3 eV, the lowest energy that is looked at, so no onset is given. A clear window, in which it stays under 1 just above the plasmon, is looked for only where the plasmon lies under 5 eV.", "At 633 nm, depending on the polarisation, it reflects 46% along a, 40% along b and 44% along c, a contrast of 6 points.", "The absorption of a small sphere of it in water has no strong, clear peak between 0.5 and 5 eV, but rises to 53 μm² per μm³ by 5 eV. The sphere's plasmon needs ε₁ near −3.5 and a small ε₂.", "From 4.12 eV to 6.36 eV, ε₁ is negative for one polarisation and positive for another, and that is the widest of several such stretches. But to count as hyperbolic it has to be larger in size than ε₂ in both, and no such range is 0.05 eV wide. Within that stretch it comes nearest at 6.08 eV, where ε is 0.58 + 8.1i along a, −0.90 + 7.4i along b and 1.7 + 8.7i along c."]}, "run_times": {"this_property": ["r²SCAN single point with independent-particle optics (14 atoms, 324 k-points, 108 empty bands): 51 min on 4 vCPUs (AMD EPYC)."]}}